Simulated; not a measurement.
{"film": "amorphous InGaZnO₄ (cooled at 270 K/ps)", "defect": "one added H", "method": "Plane-wave PAW DFT in VASP 6.6.1, with the potentials In_d, Ga_d_GW, Zn, O and H, at 450 eV, in a periodic amorphous cell of about 72 metal atoms, made self-consistent at the one k-point (¼, ¼, ¼). Each run begins with a rough one in PBEsol, which in a charged cell gives a BRMIX warning, as it starts from neutral atoms. Every run is a single point at a structure that r²SCAN relaxed in our DFT code, in a cell that a learned potential had quenched. A defect's structure is a minimum from a search about one site. It needn't be the lowest there, nor its charge the stable one. The cell has one defect for about 100 O, and a uniform background cancels any charge. Its O are matched to the perfect film's by the least movement, which also names any vacant site, and a distance from the defect is from the nearest of that site and its H. The O K edge is the absorption of X-rays by one O's 1s electron, in the dipole approximation, as the mean of three polarisations. The cell is made self-consistent, without spin, with a whole 1s electron or half of one taken from that O and from the cell, in the meta-GGA r²SCAN or LAK. With that density held, the empty levels are found at four special k-points. A line's energy is its level, plus the cost in total energy of the whole hole in the same functional, plus one constant for each method, which puts crystalline ZnO's highest peak at 537.6 eV, the median of seven published spectra, which span 1.1 eV. Lines are Gaussians, 1 eV wide at half height, and there are no vibrations or excitations of a second electron. Everything is for 528 to 548 eV. The edge is where the cross-section first reaches 0.25 Mb, the mean energy is weighted by it, and a peak is a maximum that stands out by 3% of the highest. An initial-state shift is the depth of r²SCAN's 1s level with no hole, less the mean in the perfect cell. For that, the levels of the half of the atoms that lie furthest from the defect are aligned with the perfect cell's. The O is the hydroxyl's, or at a vacancy the one within 4 Å whose level the vacancy changes most, up or down. It's compared with the O at the same site of the perfect film. A film's spectrum would be the mean over all its O. The initial-state shifts aren't corrected for the charged defect's periodic images or background. In, Ga and Zn count as bonded to O within 2.65, 2.35 and 2.5 Å, and to H within 2.45, 2.2 and 2.25, and H to O within 1.3.", "film's_making": "The film is modelled by 8 cubic, periodic and stoichiometric cells of 168 atoms, with no surface and no hydrogen of their own. A learned potential cooled each from a melt, at 270 K/ps from 1,900 to 700 K, at no pressure. r²SCAN relaxed the cells to zero pressure, though a cube keeps a shear stress of about 1 GPa, and aged them: it put a vacancy (neutral, and +2) or a proton at each O, or a hydride beside each metal atom, relaxed, undid that and relaxed again, and kept any form that was over 0.04 eV lower with no O–O or metal–metal bond. A wider search can still find lower ones. A sputtered or ALD film isn't made so, and its structure may differ.", "known_errors": "At three sites in r²SCAN with a whole hole, a 3×3×3 mesh in place of the four k-points changed the cross-section by 1% on average, and moved the edge and peaks by at most 0.1 eV, though a faint peak can come or go. No larger cell was tried, and no second code has repeated a spectrum.", "lab_check": "Six measured peaks of crystalline β-Ga₂O₃, In₂O₃ and Mg(OH)₂ were compared with our nearest ones. On the scale that we had fixed beforehand, from the highest peaks of ZnO and MgO, r²SCAN's with a whole hole were 1.0 eV off on average, or 30% of the peaks' spacing, which misses our bar of 15%. That matched different peaks of MgO, so after seeing the spectra we set the scale here on ZnO alone. On it the miss is 0.5 eV (15%) with a whole hole in either functional, which is no fresh test. Half a hole does as well on the oxides, but gives no separate first peak in the hydroxide. The heights weren't checked, and we found no measured spectrum of a film like these or of a defect.", "series": "O K edges: added H atoms in amorphous InGaZnO₄ (cooled at 270 K/ps)", "cell": {"name": "cell 4, site 79, from a later search", "atoms_with_no_defect": "In24 Ga24 Zn24 O96", "side_Å": 12.87, "film's_density_g/cm³": 5.75}, "charge": "+1", "hydrogen_is": "a hydroxyl", "atoms_within_4_Å_of_the_defect_or_described_below,_by_their_numbers_in_this_cell,_xyz_in_Å": "H 168: 0.00 0.00 0.00; O 99: 0.19 -0.23 -0.93; O 108: 1.08 1.96 0.72; Ga 39: 0.38 1.33 -1.90; Zn 68: 1.89 -1.26 -1.12; O 107: -2.05 0.02 1.61; O 141: 0.56 -0.58 2.51; O 149: -1.17 2.22 -1.49; O 93: 1.33 -2.60 0.24; O 73: -1.75 -2.40 -0.41; Ga 26: -2.87 -1.21 0.53; Ga 33: 1.52 -2.11 2.11; In 23: -0.46 3.33 0.33; In 5: 2.10 0.99 2.46; Ga 36: -1.12 -0.13 3.28; Ga 38: -0.41 -3.52 0.23; Ga 42: 2.67 2.34 -0.21; O 76: 3.39 -0.15 -1.14; In 4: -1.11 -2.36 -2.48; O 121: 1.97 2.32 -1.93; O 113: 1.10 -1.91 -2.89; O 144: 3.07 -0.94 1.97; O 79: -3.76 -0.11 -0.64; O 119: 0.50 0.91 -3.70; In 13: -2.95 1.06 -2.21; O 122: -2.03 -0.70 -3.33", "O": "atom 99", "is": "a hydroxyl's O", "neighbours_(and_how_many_O_each_metal_has)": "Ga at 1.85 Å (4 O), Zn at 2.00 Å (4 O); H at 0.974 Å", "from_the_defect_Å": 0.97, "in_the_perfect_film": "Ga at 1.80 Å (4 O), Zn at 1.93 Å (4 O), In at 2.25 Å (6 O)", "moved_from_there_Å": 0.42, "initial-state_shift_in_r²SCAN_eV": 1.13, "of_which_the_change_from_the_perfect_film_eV": 1.57, "absorption_in_the_perfect_film": {"cross-section_in_Mb_at_every_0.5_eV_from_528_eV": {"r²SCAN, whole hole": "0.00 0.00 0.00 0.00 0.01 0.05 0.14 0.32 0.59 0.80 0.91 0.85 0.69 0.50 0.45 0.55 0.67 0.73 0.76 0.80 0.76 0.68 0.67 0.60 0.55 0.57 0.52 0.44 0.41 0.43 0.44 0.42 0.38 0.35 0.35 0.38 0.40 0.41 0.42 0.41 0.41", "r²SCAN, half a hole": "0.00 0.00 0.00 0.01 0.03 0.08 0.18 0.33 0.46 0.63 0.85 1.02 0.95 0.64 0.52 0.59 0.70 0.77 0.86 0.89 0.83 0.86 0.84 0.75 0.78 0.76 0.64 0.54 0.51 0.52 0.52 0.50 0.44 0.41 0.43 0.45 0.47 0.49 0.47 0.46 0.46", "LAK, whole hole": "0.00 0.00 0.00 0.00 0.01 0.05 0.15 0.34 0.59 0.79 0.89 0.81 0.66 0.49 0.46 0.55 0.68 0.74 0.75 0.77 0.72 0.65 0.64 0.59 0.53 0.53 0.48 0.43 0.41 0.42 0.43 0.41 0.37 0.35 0.35 0.37 0.38 0.39 0.40 0.40 0.40"}, "peaks_in_eV_(and_Mb)": {"r²SCAN, whole hole": "533.0 (0.91), 537.6 (0.81), 542.9 (0.44)", "r²SCAN, half a hole": "533.6 (1.04), 537.3 (0.89), 538.7 (0.87), 540.2 (0.80), 546.4 (0.49)", "LAK, whole hole": "533.0 (0.89), 537.5 (0.77)"}, "edge_eV": {"r²SCAN, whole hole": 531.34, "r²SCAN, half a hole": 531.24, "LAK, whole hole": 531.31}, "mean_energy_eV": {"r²SCAN, whole hole": 538.61, "r²SCAN, half a hole": 538.83, "LAK, whole hole": 538.57}}, "absorption_with_the_defect": {"cross-section_in_Mb_at_every_0.5_eV_from_528_eV": {"r²SCAN, whole hole": "0.00 0.00 0.00 0.00 0.00 0.00 0.00 0.00 0.00 0.01 0.03 0.10 0.26 0.45 0.63 0.84 1.30 1.81 1.56 1.12 0.99 0.93 0.87 0.86 0.78 0.59 0.49 0.48 0.44 0.44 0.48 0.47 0.43 0.39 0.38 0.39 0.38 0.36 0.38 0.39 0.43", "r²SCAN, half a hole": "0.00 0.00 0.00 0.00 0.00 0.00 0.00 0.00 0.00 0.02 0.05 0.12 0.22 0.30 0.41 0.54 0.68 0.76 0.93 1.19 1.38 1.50 1.42 1.24 1.02 0.85 0.80 0.70 0.62 0.63 0.64 0.59 0.51 0.45 0.46 0.48 0.46 0.45 0.43 0.45 0.49", "LAK, whole hole": "0.00 0.00 0.00 0.00 0.00 0.00 0.00 0.00 0.00 0.01 0.03 0.10 0.25 0.46 0.67 0.97 1.44 1.82 1.44 0.97 0.87 0.87 0.82 0.81 0.79 0.62 0.49 0.46 0.43 0.42 0.47 0.47 0.44 0.40 0.38 0.37 0.36 0.35 0.36 0.38 0.41"}, "peaks_in_eV_(and_Mb)": {"r²SCAN, whole hole": "536.6 (1.83)", "r²SCAN, half a hole": "538.6 (1.50)", "LAK, whole hole": "536.5 (1.82), 543.2 (0.47)"}, "edge_eV": {"r²SCAN, whole hole": 533.97, "r²SCAN, half a hole": 534.19, "LAK, whole hole": 534.0}, "mean_energy_eV": {"r²SCAN, whole hole": 539.5, "r²SCAN, half a hole": 540.26, "LAK, whole hole": 539.45}}, "change_from_the_perfect_film_eV": {"edge": {"r²SCAN, whole hole": 2.63, "r²SCAN, half a hole": 2.95, "LAK, whole hole": 2.7}, "mean energy": {"r²SCAN, whole hole": 0.9, "r²SCAN, half a hole": 1.43, "LAK, whole hole": 0.89}}, "run_times": ["r²SCAN ground state, with core levels and field gradients, in VASP, 2 runs (168 to 169 atoms): 773 to 791 s each on 16 vCPUs (AMD EPYC, Intel Xeon).", "r²SCAN single point with a core hole, and its absorption at that density, in VASP, 2 runs (168 to 169 atoms): 1,462 to 1,511 s each on 16 vCPUs (AMD EPYC).", "r²SCAN single point with half a core hole, and its absorption at that density, in VASP, 2 runs (168 to 169 atoms): 3,640 to 4,912 s each on 16 vCPUs (AMD EPYC).", "LAK single point with a core hole, and its absorption at that density, in VASP, 2 runs (168 to 169 atoms): 2,424 to 2,488 s each on 16 vCPUs (AMD EPYC).", "LAK ground state, with core levels and field gradients, in VASP, 2 runs (168 to 169 atoms): 658 to 906 s each on 16 vCPUs (AMD EPYC)."]}